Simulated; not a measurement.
{"formula": "BaLaBiNiO6", "space_group": "P1", "property": "piezoelectric response", "method": {"name": "r²SCAN+U (U = 2.4 eV on Ni), from the Berry phases and stresses of strained cells, the Born charges and the vibrations at Γ, at 0 K, with those charges from Berry phases, and with the electronic permittivity in HSE06, in its magnetic order", "program": "dft", "known_error": "In our tests of r²SCAN on three crystals like wurtzite, d₃₃ was 2 to 20% from the measured one, and a soft crystal's coefficients, or those whose electrons' and atoms' parts largely cancel, can be much further off; none of those tests was on a magnet."}, "notes": ["Perturbation theory here doesn't take r²SCAN with spin, so the electronic permittivity, on which k² and g rest in part, is HSE06's. In our tests HSE06's electronic permittivity was 5% below the measured one in MnO, and 7 to 25% below PBEsol+U's in four oxides.", "The coefficients are the independent ones of one domain, in Voigt's notation, with x along a and y in the plane of a and b. e is for a held strain, and d for a free crystal. Both change sign in the inverted crystal.", "The values leave out spin–orbit coupling.", "The remaining notes are on the crystal's structure and ground state.", "In our tests on oxides of divalent Mn or Ni, the gap in r²SCAN with a U was mostly too narrow, by up to 1.8 eV.", "r²SCAN+U can choose the wrong magnetic order, or give one to a crystal that really has none."], "caution": "The crystal's structure or ground state is in some doubt; see the notes after the results.", "values": {"largest_longitudinal_e_C_per_m2": 0.9, "largest_longitudinal_d_pC_per_N": 5.6, "largest_shear_d_pC_per_N": 7.9, "size_of_hydrostatic_d_pC_per_N": 3.9, "largest_longitudinal_g_mV_m_per_N": 31.1, "largest_thickness_coupling_k2_percent": 2.3, "largest_shear_thickness_coupling_k2_percent": 1.8, "largest_clamped_film_e31f_C_per_m2": 0.37, "largest_harvesting_figure_GPa": 0.74, "e_C_per_m2": {"e11": -0.66, "e12": -0.06, "e13": -0.33, "e14": 0.01, "e15": -0.06, "e16": 0.18, "e21": 0.16, "e22": 0.58, "e23": 0.2, "e24": -0.07, "e25": 0.1, "e26": -0.23, "e31": -0.21, "e32": 0.17, "e33": -0.13, "e34": 0.19, "e35": -0.28, "e36": -0.02}, "d_pC_per_N": {"d11": -4.2, "d12": 1.7, "d13": -0.3, "d14": 0.0, "d15": -1.3, "d16": 3.7, "d21": -0.2, "d22": 3.5, "d23": -0.7, "d24": -0.8, "d25": 1.4, "d26": -4.4, "d31": -1.7, "d32": 2.1, "d33": -0.9, "d34": 2.7, "d35": -4.3, "d36": -0.5}}, "structure": {"cell": {"a": 5.783, "b": 5.785, "c": 5.802, "alpha": 119.53, "beta": 119.63, "gamma": 90.36}, "sites": [["Ba", "1a", 0, 0, 0], ["La", "1a", 0.4877, 0.5181, 0.0034], ["Bi", "1a", 0.7516, 0.2515, 0.5027], ["Ni", "1a", 0.2499, 0.7521, 0.5026], ["O", "1a", 0.0493, 0.4485, 0.4939], ["O", "1a", 0.0517, 0.5197, 0.0062], ["O", "1a", 0.4772, 0.9534, 0.9995], ["O", "1a", 0.4914, 0.0972, 0.5899], ["O", "1a", 0.5337, 0.5333, 0.4648], ["O", "1a", 0.9302, 0.9258, 0.462]], "relaxed_in": "r²SCAN+U (U = 2.4 eV on Ni)", "starting_structure": "a calculated one from the Alexandria database"}, "ground_state": {"method": "r²SCAN+U", "program": "dft", "energy_above_hull_meV_per_atom": 33, "magnetic_order": "antiferromagnetic"}, "notes_on_the_results": {"notes": ["Elastic constants, with the atoms free and no field: C₁₁ = 191, C₁₂ = 83.9, C₁₃ = 103, C₂₂ = 190, C₂₃ = 103, C₃₃ = 220, C₄₄ = 67.1, C₅₅ = 66.4 and C₆₆ = 52.9 GPa, among others.", "The longitudinal e is largest in size along (x, y, z) = (0.79, −0.44, 0.43), at −0.90 C/m². Of that, +0.19 comes from the electrons with the atoms held, and −1.09 from the atoms' shifts.", "A plate's most nearly longitudinal thickness vibration has a coupling k² of up to 2.3%, with the plate's normal along (x, y, z) = (0.84, −0.50, 0.21). Along it, the static permittivity with the cell held is 19.4, and the stiffness against stretching is 186 GPa. A shear thickness vibration's k² is up to 1.8%, with the normal along (x, y, z) = (0.61, 0.70, 0.36). Its motion is along (x, y, z) = (−0.62, 0.72, −0.30), with an e of 0.40 C/m² in size and a stiffness at zero field of 53.4 GPa. The static permittivity along that normal is 18.8.", "In a film that its substrate holds in the plane, the transverse coefficient e₃₁,f, which is the charge on its faces for a stretch in the plane, is up to 0.37 C/m² in size, with the film's normal along (x, y, z) = (0.78, 0.00, 0.62). With that normal, e₃₁,f is +0.37 C/m² for a stretch along (x, y, z) = (0.03, 1.00, −0.04), against +0.08 for one across that. Of the +0.37, −0.06 comes from the electrons with the atoms held, and +0.43 from the atoms' shifts, to which the vibration at 113 cm⁻¹ (49% La, 29% O and 19% Ba, by kinetic energy) gives +0.58. The harvesting figure e₃₁,f²/ε is up to 0.74 GPa, with the normal along (x, y, z) = (0.80, 0.00, 0.59), where the film's relative permittivity is 21.4.", "In size, the largest longitudinal d is 5.6 pC/N, along (x, y, z) = (0.86, −0.34, 0.37). The largest voltage coefficient g of a plate with electrodes on its faces, which is d over the free crystal's permittivity, both along its normal, is 31.1 mV m/N, along (x, y, z) = (0.89, −0.41, 0.19). The largest shear coefficient of any cut is 7.9 pC/N in size, with the field along (x, y, z) = (0.60, 0.60, 0.52), and the shear in a plane that contains the field. The hydrostatic coefficient, which is the polarisation that an equal pressure on all sides gives, is 3.9 pC/N in size.", "For comparison, the crystal was relaxed again and calculated wholly in PBEsol, with a U of 6.2 eV on Ni. Its volume there is 1.0% smaller. Its gap on the k-mesh is then 1.12 eV. That gives a largest longitudinal e of 0.83 C/m² and d of 5.3 pC/N. That relaxation, and any run in PBEsol with phonons or Berry phases, count in this record's times, but not in its values.", "The remaining notes are on the crystal's structure and ground state.", "The crystal's relaxation began in space group Cm with 10 atoms in the primitive cell, and didn't keep that symmetry."]}, "run_times": {"this_property": ["r²SCAN+U finite-difference Γ-point phonons with their ground state (20 atoms, 90 k-points, spin-polarised): 28 min on 16 vCPUs (Intel Xeon).", "r²SCAN+U single point with Berry-phase polarisation, 74 runs (20 atoms, spin-polarised): from 34 s (144 k-points) to 3.4 min (245 k-points) on 16 vCPUs, summing to 2.3 h.", "HSE06 single point (20 atoms, 36 k-points, spin-polarised): 69 s on 16 vCPUs (Intel Xeon).", "HSE06 DFPT permittivity and Born charges with their ground state (20 atoms, 36 k-points, further k-points of its own for the field's response, spin-polarised): 17 min on 32 vCPUs (Intel Xeon).", "PBEsol+U single point (20 atoms, 36 k-points, spin-polarised): 30 s on 4 vCPUs (AMD EPYC).", "PBEsol+U single point (20 atoms, 150 k-points, spin-polarised): 28 s on 16 vCPUs (AMD EPYC).", "PBEsol+U relaxation (20 atoms, 36 k-points, spin-polarised, 5 steps): 17 s on 16 vCPUs (AMD EPYC).", "PBEsol+U single point with band energies, 2 runs (20 atoms, 150 k-points, spin-polarised): 36 s (bands at 29 k-points) and 64 s (bands at 131 k-points) on 16 vCPUs (AMD EPYC).", "PBEsol+U DFPT Γ-point phonons, permittivity and Born charges with their ground state (20 atoms, 90 k-points, further k-points of its own for the field's response, spin-polarised): 4.6 min on 16 vCPUs (Intel Xeon).", "PBEsol+U single point with Berry-phase polarisation, 13 runs (20 atoms, 144 k-points, spin-polarised): 17 to 47 s each on 16 vCPUs, summing to 7.3 min.", "Together these used 58 vCPU-hours."]}}